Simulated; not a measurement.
{"formula": "Rb2Bi2(SeO3)3F2", "space_group": "Cm", "property": "point defect", "of": {"defect": "Nd on Bi's site", "site": ["Bi", "2a", 0.1151, 0, 0.5226]}, "method": {"name": "r²SCAN supercell at one k-point, searched from several starting structures in PBEsol, corrected for its size, and set against HSE06's band edges, with the 4f electrons of Nd held in the core, as many as Nd³⁺ has", "program": "VASP 6.6.1, with our DFT code for the band edges and the permittivity, and pydefect 0.10.1 for the correction", "known_error": "This sort of defect wasn't checked systematically, but donors' levels deeper than 0.1 eV were 0.4 eV from measured ones on average, and anion vacancies' 0.6 eV; any level at which the 4f shell of Nd gains or loses an electron is missing, and so is any charge that needs one; formation energies were 0.5 eV off for Schottky and Frenkel pairs, nearly all in halides, and a like calculation of neutral oxygen vacancies was 0.8 eV off."}, "notes": ["The 4f electrons of Nd are held in the core, so any band edge, level or trapping that they would bring is left out.", "F₂ and O₂ are taken as no richer than at 1000 K and 1 bar, and all else is at 0 K.", "An electron that might trap itself beside it wasn't sought. Only the nearest neighbours are listed, so longer bonds may be left out. In such a compound of Bi, HSE06's gap may be too wide as well as too narrow, and the levels' depths err with it. The edges' error also passes into the formation energies of charged states, and of those with a shallow or localised carrier.", "The remaining notes are on the crystal's structure and ground state.", "With spin–orbit coupling a gap in r²SCAN is usually too narrow, so it needn't be nearer the real one than the gap without."], "caution": "Some of these results are doubtful; see the notes after them.", "structure": {"cell": {"a": 13.189, "b": 5.971, "c": 7.719, "beta": 92.91}, "sites": [["Rb", "2a", 0, 0, 0], ["Rb", "2a", 0.4246, 0, 0.3419], ["Bi", "2a", 0.1151, 0, 0.5226], ["Bi", "2a", 0.7115, 0, 0.1821], ["Se", "2a", 0.3088, 0, 0.8973], ["Se", "2a", 0.6117, 0, 0.7498], ["Se", "2a", 0.8432, 0, 0.5623], ["O", "2a", 0.1878, 0, 0.8135], ["O", "2a", 0.5843, 0, 0.9635], ["O", "2a", 0.9415, 0, 0.4246], ["O", "4b", 0.0378, 0.2849, 0.6683], ["O", "4b", 0.2723, 0.2842, 0.4775], ["O", "4b", 0.3092, 0.2237, 0.0357], ["F", "4b", 0.0973, 0.2522, 0.2669]], "relaxed_in": "r²SCAN", "starting_structure": "a measured one from the Crystallography Open Database"}, "values": {"host_band_gap_eV": 4.53, "stable_charges": [0], "further_charges_may_be_stable": true, "transition_levels": [], "formation_energy_with_fermi_level_at_valence_band_top_eV": {"0": -0.26}, "formation_energy_with_fermi_level_in_mid_gap_eV": -0.26, "growth_for_these_energies": {"favours_the_defect": "most", "chemical_potentials_from_elements_at_0_K_eV": {"Nd": -7.93, "Bi": -1.45}, "in_equilibrium_with": ["solid RbNdF₄ from the Materials Project", "solid Nd₂(SeO₃)₃ from the Materials Project", "solid Rb₂SeO₃ (structure by analogy)"]}}, "ground_state": {"method": "r²SCAN", "program": "our DFT code", "energy_above_hull_meV_per_atom": 0, "magnetic_order": "none"}, "notes_on_the_results": {"notes": ["Its formation energy is below zero at every Fermi level, so either the crystal takes up this defect in bulk, or a competing phase that would limit it isn't listed.", "Charges from +2 to −2 were calculated, in a supercell of 54 atoms whose images lie 9.8 Å apart. There, at one mean-value k-point, away from Γ, VASP relaxed 17 defect structures with PBEsol, and then, with r²SCAN, the best at each charge that the defect held. A relaxation stops, often at its first step in the second functional, once it is predicted to gain under 4 meV more in the first or 8 meV in the second, and that gain is counted. One that runs out of steps may have up to 50 meV left. The size correction (after Kumagai and Oba) uses a static permittivity of 11 to 39 by axis. Of two sites it is on the one that is lowest at a charge of 0, by 0.11 eV in PBEsol. Its other charges were started only there, and on another site its levels may differ.", "Aligned by the mean electrostatic potential, HSE06's valence-band top lies 0.51 eV below r²SCAN's, and its conduction-band bottom 0.27 eV above r²SCAN's, whose gap is 3.75 eV with the supercell's settings. These values leave out spin–orbit coupling, which narrows the ground state's gap by 0.69 eV. Unless it is said below, a deep level stays put while those edges move, so its depth changes by that edge's shift.", "At a charge of 0, it has 2 F at 2.38 Å and 6 O at 2.42 to 2.54 Å, where Bi had 6 O at 2.30 to 2.71 Å and 2 F at 2.48 Å. At a charge of −2, it has 2 F at 2.34 to 2.38 Å and 6 O at 2.43 to 2.54 Å, where Bi had 6 O at 2.30 to 2.71 Å and 2 F at 2.48 Å. At a charge of +1 the defect has the localised hole. 25% of its orbital is on one Se, with 57% in all on three O nearby. The Se's 3 bonds to O, of 1.71 Å, shorten by 0.04 Å.", "The following capture's numbers are only for information, and aren't settled, since the energy of one of its two charges isn't. At a charge of +1 the defect can capture an electron from the conduction-band bottom, which frees 3.77 eV. The atoms then move, by 3.5 amu^½ Å in mass-weighted distance, and give 1.00 eV to phonons, so the emission peaks at 2.77 eV. Of that relaxation, 0.38 eV is the correction for the cell's size, mostly for the ions' polarisation beyond it. The motion and its forces are only those within the cell. By the forces that set off that motion, the phonons' mean energy is 64 meV, and so the Huang–Rhys factor is 16. That makes the band 0.59 eV wide at half its height in the cold, and 0.65 eV at 300 K. The two states' parabolas cross 1.9 eV up, which is the classical barrier to capture without light. Any error in HSE06's gap passes into these energies.", "At a charge of −2, but for the move of the conduction-band bottom to HSE06's, electrons are bound hardly more deeply than in the perfect crystal, if at all, and may lie on the host. So that charge isn't counted. A hole traps itself beside it by 0.76 eV, and in the perfect crystal by 0.72 eV, so the defect hardly binds it, and the energy and levels at a charge of +1 aren't counted. Whether a charge more negative than 0 is stable isn't known, since that turns on an energy that this method can't give.", "These numbers aren't settled, and are only for information. With the Fermi level at the valence-band top, the formation energy came out at −1.02 eV at a charge of +1, 3.51 eV at −1 and 5.99 eV at −2. A localised carrier's energy is from an orbital of the distorted cell without it, and moves with its band edge from r²SCAN to HSE06. Counted from the valence-band top, the runs put the level (+1/0) at 0.76 eV and the level (0/−2) at 3.12 eV.", "The remaining notes are on the crystal's structure and ground state.", "Without spin–orbit coupling, a wide gap in r²SCAN of an oxide of Bi is typically within about 10% of the measured edge of absorption."]}, "run_times": {"this_property": ["Our DFT code, r²SCAN single point (18 atoms, 36 k-points): 13 s on 4 vCPUs (AMD EPYC).", "Our DFT code, HSE06 single point with band energies (18 atoms, 30 k-points, bands at 3 k-points): 82 s on 16 vCPUs (AMD EPYC).", "Our DFT code, r²SCAN single point with band energies (18 atoms, 75 k-points, bands at 4 k-points): 53 s on 4 vCPUs (Intel Xeon).", "Our DFT code, r²SCAN DFPT Γ-point phonons, permittivity and Born charges with their ground state (18 atoms, 36 k-points, further k-points of its own for the field's response): 70 s on 16 vCPUs (AMD EPYC).", "pydefect, finite-size charge corrections, 22 runs: 2 to 5 s each on 4 vCPUs, summing to 55 s.", "Its runs, timed or not, include those on the perfect crystal, and any on an element, but not those behind its hull of competing phases."]}}